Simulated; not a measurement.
{"formula": "V6Ru5Pt", "space_group": "Immm", "property": "Mössbauer parameters", "of": {"nucleus": "99Ru"}, "method": {"name": "r²SCAN", "program": "dft", "known_error": "In our tests its isomer shifts missed 11 measured ones by 0.06 mm/s on average, of a range of 1.9."}, "notes": ["The parameters are for atoms at rest. Velocities are for the γ ray of 89.4 keV. The coupling is eQVzz, for the excited level's tabulated quadrupole moment Q of +231 mb (Stone, IAEA, INDC(NDS)-0833, 2021). A site's number counts its element's sites in the structure's order.", "The hyperfine field rests on the calculated magnetic order, leaves out its orbital and dipolar parts, which can be as large, and isn't given as a value. In our tests on two oxides, with parallel spins, it was 0.9 and 2.9 times the measured one.", "The isomer shift is against Ru metal, from the density at the nucleus by a straight line that is fitted to the measured shifts of 11 sites. Four of those are complex ions, which we calculated in salts of our own choice. We haven't compared this nucleus's calculated couplings with measured ones.", "Spin–orbit coupling is left out, which can move the gradients at and beside Pt. In our tests it moved some heavy elements' by next to nothing, and Bi's in Bi₂Se₃ by over half.", "The gradients are those of the magnetic state, whose order, uneven filling of the orbitals or slight distortion can give a site a gradient or an asymmetry that the structure's symmetry forbids."], "caution": "The crystal's structure or ground state is in some doubt; see the notes after the results.", "structure": {"cell": {"a": 4.062, "b": 6.595, "c": 12.192}, "sites": [["V", "4g", 0, 0.2362, 0], ["V", "8l", 0, 0.257, 0.3312], ["Ru", "2b", 0, 0.5, 0.5], ["Ru", "4i", 0, 0, 0.1724], ["Ru", "4j", 0.5, 0, 0.3415], ["Pt", "2c", 0.5, 0.5, 0]], "relaxed_in": "r²SCAN", "starting_structure": "a calculated one from the Alexandria database"}, "values": {"sites": {"Ru1": {"isomer_shift_mm_per_s": 0.15, "quadrupole_coupling_mm_per_s": 0.23, "Vzz_1e21_V_per_m2": 2.99, "asymmetry": 0.47, "Vzz_axis": "along b", "contact_hyperfine_field_T": null}, "Ru2": {"isomer_shift_mm_per_s": 0.11, "quadrupole_coupling_mm_per_s": 0.4, "Vzz_1e21_V_per_m2": 5.22, "asymmetry": 0.12, "Vzz_axis": "along b", "contact_hyperfine_field_T": null}, "Ru3": {"isomer_shift_mm_per_s": 0.02, "quadrupole_coupling_mm_per_s": 0.47, "Vzz_1e21_V_per_m2": 6.06, "asymmetry": 0.16, "Vzz_axis": "along b", "contact_hyperfine_field_T": null}}, "mean_isomer_shift_mm_per_s": 0.08}, "ground_state": {"method": "r²SCAN", "program": "dft", "energy_above_hull_meV_per_atom": 93, "magnetic_order": "antiferromagnetic", "kind_of_order_is_decided_in_this_method": false}, "notes_on_the_results": {"notes": ["At Ru1 the calculation gives a contact hyperfine field of zero.", "At Ru2 the calculation gives a contact hyperfine field of zero.", "At Ru3 the calculation gives a contact hyperfine field of zero.", "By Löwdin's projections, Ru1's d orbitals hold 7.37 electrons, and dxy + dx²−y² − (dxz + dyz)/2 − dz² is −0.03, with z along the axis of Vzz; Ru2's d orbitals hold 7.37 electrons, and dxy + dx²−y² − (dxz + dyz)/2 − dz² is −0.02, with z along the axis of Vzz; Ru3's d orbitals hold 7.39 electrons, and dxy + dx²−y² − (dxz + dyz)/2 − dz² is −0.01, with z along the axis of Vzz. These counts move charge from anions to cations, so they compare only between sites with like neighbours, and to about 0.03 electron. A positive imbalance makes Vzz more positive, but uneven p orbitals, which aren't counted, often outweigh it.", "The remaining notes are on the crystal's structure and ground state.", "The magnetic order is undecided, since a last start reached a state below the one that is given, and no other orders were tried there. DFT often gives a metal weak moments that the real one lacks, so this one's may not be real.", "Relaxed from the opposed order's symmetrised structure and larger moments, the crystal reaches a state with parallel spins that lies 18.9 meV per V below the state that is given."]}, "run_times": {"this_property": ["r²SCAN single point with electric field gradients, 2 runs (24 atoms, spin-polarised): 77 s (270 k-points) and 4.6 min (576 k-points) on 16 vCPUs (Intel Xeon).", "r²SCAN single point (24 atoms, 270 k-points, spin-polarised): 1.7 min on 16 vCPUs (Intel Xeon).", "Together these used 2.0 vCPU-hours."]}}